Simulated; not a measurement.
{"step": "SiH3N(CH3)2* → SiH2N(CH3)2* + H*", "covered_by": "F*, 18 in the cell, or 13.2 a nm²", "face": "C54-TiSi₂(111)", "about": "Part of a network of reactions for the thermal atomic layer deposition of TiSi2 on itself. The slab was cut from the crystal at rev-vdW-DF2's lattice (a = 4.805, b = 8.267, c = 8.541 Å), and is 6.9 Å thick, with its lowest 42% of atoms held and Si outermost. In rev-vdW-DF2 it had the lowest surface energy of 26 endings of 9 low-index faces that aren't polar, each in its smallest cell, at chemical potentials midway between those of the film's equilibria with its two neighbouring solids. In rev-vdW-DF2's tests of this slab with Cl, CO and an adatom, a finer k-mesh than the energies' moved an energy of adsorption by up to 0.01 eV (1.1%), a wider cell (where the site was the same) by 0.006 eV (0.5%), and more held layers by 0.04 eV (3.5%), where the percentages are of those energies' mean size. The film is taken to be this form of the crystal, though it may grow in another, or be amorphous.", "method": "Plane-wave PAW DFT in our DFT code. rev-vdW-DF2 made the structures and vibrations, from starts that learned potentials proposed, and r²SCAN+rVV10, optB88-vdW and RPBE are single points on those structures. optB88-vdW is close kin to rev-vdW-DF2, so their agreement shows little. RPBE has no dispersion, so it binds large fragments too weakly, to the slab and to each other. A star marks what is adsorbed. Energies are electronic, with no zero-point energy unless they say so. PET-MAD ran with D3 dispersion. The slab is Ti24Si48, with its lowest 30 atoms held, in a cell of 1.36 nm² by 25 Å, with a dipole correction. Its k-mesh is 2×2 shifted for structures and 3×3 for energies, which are extrapolated from a Gaussian smearing of 0.2 eV. Each energy had a search for lower electronic states. rev-vdW-DF2's also tested for a magnet, and the other methods have spin only where it found one. In a bond or a structure the slab's atoms are marked (s) and the layer's (l), and z is from the slab's highest atom under the layer alone. Atoms count as bonded within 1.22 times the sum of their covalent radii plus 0.1 Å, and hollows of different stacking aren't told apart. Wavenumbers are with the slab held still, so by the reduced mass the stretch of a bond to one of its atoms is too low, by up to about half where that atom is much the lighter. The layer is held still too, so the stretch of a heavy atom's bond to one of its light atoms can be several times too low. The layer's copies are spectators, and whatever the equation names is added to them. Every structure has that same count, which stay whole on the slab but are arranged anew, and its energy is taken against the layer alone, as its own search arranged it, which needn't be the lowest way. What is added can squeeze the spectators into the rest of a small cell, which can cost more than on a wide face at this coverage. Only a metal atom that is added, bare or in a complex, may bond to spectators, and not if one of its ligands is their like. Any other bond to one counts as another species, and so as another step. Whether such a layer would form, or last at a process's temperature, isn't tested here. Each reactant and product is at its lowest found, in a cell of its own with the whole layer. But SiH3N(CH3)2* was sought by landing the free molecule, so a lower form may lie behind a barrier. A path may pass through such a form, and the values still count from the given one.", "the_layer_alone_in_rev-vdW-DF2": {"copies_by_their_bonds": {"F to 1 Si and 1 Ti": 10, "F to 1 Si": 8}, "it_rebuilds_the_face": "It moves atoms of the slab by up to about 1.6 Å."}, "search": "The learned potential PET-MAD began 18 scans and 40 guesses with the bonds half made, tried tops in 112 further arrangements of the spectators, and refined the lowest. DFT tried 2 of its lowest paths, and a lower one may exist. Moves between sites, of the spectators too, are taken to be faster than the step.", "known_errors": ["Against 15 barriers of small molecules on Ru, Rh, Ir and NiAl, derived from measurements (three are those of functionals that match molecular beams, one of them RPBE), the mean absolute error was 0.41 eV (46% of the mean size) in rev-vdW-DF2, 0.50 (55%) in r²SCAN+rVV10, 0.35 (39%) in optB88-vdW and 0.16 (18%) in RPBE. On average rev-vdW-DF2 put the 7 from the gas 0.56 eV (77%) too low, the 5 splittings on the surface 0.29 eV (31%) too low and the 3 recombinations 0.28 eV (22%) too high. In rev-vdW-DF2, 29 differences between them of over 0.2 eV (0.87 on average) were 58% off, and 86% had the right sign. So rev-vdW-DF2 missed our pass mark (0.2 eV and 25%, with differences under 50% off and 85% right in sign). RPBE met it. Trends between faces are barely tested. No measured case had a halogen, a precursor or a large ligand, or was on Mo or a silicide.", "That check is of clean faces. Among spectators only two values were checked, water's binding among O on Ru and CO's barrier to burning among O on Rh (with 0.44 of a layer, against the measured 0.5), and the mean absolute error was 0.18 eV (20% of the mean size) in rev-vdW-DF2, 0.33 (37%) in r²SCAN+rVV10, 0.18 (21%) in optB88-vdW and 0.27 (30%) in RPBE. These are too few for a pass.", "A lower arrangement may exist. A fragment that is no step's reactant has seldom had such a start.", "Of 161 random states and tops on covered faces, a search twice as long from another seed found one lower by over 0.1 eV for 29 (18%), by 1.12 eV at most, and only a higher one for 25. It found one for 1 of the 2 that had none.", "In 14 random cases with no spin in the narrower cells, VASP's r²SCAN+rVV10 gave the saddles' heights over their two ends within 0.008 eV of this program's on average (1.0% of their mean size), and 0.04 eV at worst."], "outcome": "The top is a saddle that was converged on DFT's forces, with a negative curvature along its mode. DFT relaxations from its two sides gave the structures before and after it. Those could stop at 0.05 eV/Å, so either may be a shelf and no true minimum.", "top_above_the_reactants_eV": {"covered": {"rev-vdW-DF2": 1.31, "r²SCAN+rVV10": 1.37, "optB88-vdW": 1.44, "RPBE": 1.21, "range": "0.23 eV, 17% of their mean size (0.13 eV without RPBE)"}}, "top_above_the_free_molecule_eV": {"covered": {"r²SCAN+rVV10": -0.47, "optB88-vdW": -0.42, "RPBE": 0.78, "signs": "differ, but only by RPBE's"}, "clean": {"rev-vdW-DF2": -1.01, "r²SCAN+rVV10": -1.1, "optB88-vdW": -0.92, "RPBE": 0.0}}, "rise_of_the_top_from_the_clean_face_eV": {"r²SCAN+rVV10": 0.63, "optB88-vdW": 0.5, "RPBE": 0.78, "signs": "agree"}, "rates": {"about": "By transition-state theory, at kT/h over the highest in free energy of the top and the two sides, with no tunnelling, diffusion or count of equivalent paths. Where two fragments meet, a constant is per site, and is to be multiplied by both coverages. The adsorbate's atoms vibrate harmonically on a rigid slab, with imaginary modes and those under 50 cm⁻¹ raised to that, which understates the entropy of what is loosely bound. They leave out the layer's own vibrations and the entropy of its arrangements. The products apart have no energy here, so no rise to them is counted.", "°C": [200, 300, 400], "forward": {"rev-vdW-DF2_zero_point_change_to_the_top_eV": -0.11, "rev-vdW-DF2_prefactor_over_the_top_at_300_°C_per_s": "1.1e+14", "log10_rate_constant_per_s": {"rev-vdW-DF2": [1.2, 3.5, 5.1], "r²SCAN+rVV10": [0.5, 2.9, 4.6], "optB88-vdW": [-0.3, 2.3, 4.1], "RPBE": [2.3, 4.4, 5.9], "range": [2.6, 2.1, 1.8], "range_without_RPBE": [1.5, 1.2, 1.0]}}, "from_the_gas": {"about": "Of an ideal gas that is trapped at every collision, and then either leaves or takes this step, on 15 sites a nm². It assumes a free way to where the path begins, which may be a ready hole in the layer, so the real chance may be orders of magnitude lower.", "collisions_per_site_and_s_at_10_Pa": [9300.0, 8500.0, 7800.0], "log10_chance_per_collision_if_the_way_in_is_free": {"rev-vdW-DF2": [-1.0, -1.5, -1.8], "r²SCAN+rVV10": [-0.2, -0.7, -1.1], "optB88-vdW": [-0.5, -1.0, -1.4], "RPBE": [-13.1, -11.5, -10.4], "range": [12.9, 10.8, 9.3], "range_without_RPBE": [0.8, 0.8, 0.7]}}}, "in_rev-vdW-DF2": {"apart": {"SiH3N(CH3)2*": "N to 1 Si"}, "along_the_path": {"before": {"eV_against_the_top_on_the_structures_mesh": -0.25, "parting_Si10–H13_Å": 1.61, "bonded": "H to 1 Si"}, "top": {"eV_against_the_top_on_the_structures_mesh": 0.0, "parting_Si10–H13_Å": 1.92, "bonded": "Si to 1 Si; H to 1 Si"}, "after": {"eV_against_the_top_on_the_structures_mesh": -0.66, "parting_Si10–H13_Å": 3.01, "bonded": "Si to 1 Si; H to 1 Si and 1 Ti"}}, "at_the_top": {"bonds_to_the_slab_Å": {"Si10–Si(s)": [2.58], "H13–Si(s)": [1.58]}, "own_bonds_Å": {"C1–N5": 1.46, "N5–C6": 1.46, "N5–Si10": 1.7, "Si10–H11": 1.48, "Si10–H12": 1.49}, "bader_charge_e": -0.02, "bader_charges_e": {"C1": 0.34, "N5": -1.44, "C6": 0.33, "Si10": 2.46}, "work_function_eV": {"the_layer_alone": 6.01, "with_it": 4.97}, "wavenumbers_cm-1": "454i 44 48 77 86 111 180 205 256 286 343 362 530 661 687 736 779 873 982 1043 1074 1124 1154 1271 1400 1418 1425 1433 1447 1471 1724 2181 2219 2920 2926 2973 2989 3032 3038", "to_the_nearest_spectators_Å": ["H7–F(l) 2.40", "H11–F(l) 2.67", "H3–F(l) 2.67"], "structure_Å": "C1 0.00 0.00 2.36; H2 -0.55 0.75 1.76; H3 -0.21 -1.00 1.95; H4 -0.38 0.04 3.40; N5 1.43 0.28 2.36; C6 1.79 1.58 2.91; H7 1.30 2.40 2.36; H8 2.88 1.74 2.87; H9 1.47 1.63 3.97; Si10 2.51 -0.61 1.38; H11 2.23 -2.06 1.32; H12 3.90 -0.20 1.71; H13 3.06 -0.29 -0.43; Si(s) 1.63 0.16 -0.92; F(l) -0.11 3.36 0.68; F(l) 0.46 -3.95 0.65; F(l) -0.87 -2.13 -0.37"}}, "doubts": ["The barrier to getting through the layer from the gas has no estimate here, and may be what limits this step.", "Some of these results are doubtful; see the notes after them."], "notes_on_the_results": {"doubts": ["SiH3N(CH3)2*, with the layer, moves an atom of the slab by about 2.1 Å, so it doesn't simply lie on the face as that was cut.", "On PET-MAD 29 of 112 starts of SiH3N(CH3)2* broke up, so it may split where it reaches the slab, as most of those starts put it in a ready hole in the layer. Its state is only the lowest that stayed whole.", "The top, with the layer, moves an atom of the slab by about 2.02 Å, so it doesn't simply lie on the face as that was cut.", "The layer itself may not last. In rev-vdW-DF2 a structure of it in which one of the slab's atoms left its site lay 0.96 eV lower, and was set aside."]}, "run_times": ["a search for a fragment's layers with the learned potential PET-MAD (102 atoms): 4,499 s on 16 vCPUs (AMD EPYC).", "anneals by molecular dynamics, and relaxations with a learned potential, and not DFT (90 atoms): 86 s on one shared H100.", "relaxations with a learned potential, and not DFT (90 atoms): 2 s on one shared H100.", "rev-vdW-DF2 relaxation of a slab in our DFT code, 5 runs (90 atoms): 73 to 214 s each on 16 vCPUs (AMD EPYC, Intel Xeon).", "rev-vdW-DF2 single point on a slab in our DFT code, with a search for lower electronic states, 6 runs (90 to 103 atoms): 20 to 470 s each on 16 vCPUs (AMD EPYC, Intel Xeon).", "a search for a fragment's poses with the learned potential PET-MAD (85 atoms): 1,448 s on 16 vCPUs (AMD EPYC).", "a search for a step's saddles with the learned potential PET-MAD, 2 runs (85 to 103 atoms): 669 to 2,422 s each on 16 vCPUs (AMD EPYC).", "a search for a fragment's poses among spectators with the learned potential PET-MAD (103 atoms): 1,643 s on 16 vCPUs (Intel Xeon).", "rev-vdW-DF2 search for a saddle and its ends in our DFT code, with the learned potential PET-MAD choosing the steps (103 atoms): 765 s on 16 vCPUs (Intel Xeon).", "r²SCAN+rVV10 single point on a slab in our DFT code, with a search for lower electronic states, 3 runs (90 to 103 atoms): 130 to 191 s each on 16 vCPUs (AMD EPYC, Intel Xeon).", "optB88-vdW single point on a slab in our DFT code, with a search for lower electronic states, 3 runs (90 to 103 atoms): 35 to 83 s each on 16 vCPUs (AMD EPYC, Intel Xeon).", "RPBE single point on a slab in our DFT code, with a search for lower electronic states, 3 runs (90 to 103 atoms): 34 to 41 s each on 16 vCPUs (AMD EPYC, Intel Xeon).", "rev-vdW-DF2 force constants of an adsorbate by finite differences in our DFT code, 3 runs (103 atoms): 376 to 1,629 s each on 16 vCPUs (AMD EPYC, Intel Xeon)."]}